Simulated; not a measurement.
{"material": "amorphous SiO₂/largely crystalline HfO₂ with an oxide layer of 50% Al and 50% Ca, at 3.6×10¹⁴ cations/cm²", "family": "thinner and thicker dipole layers between amorphous silica and largely crystalline hafnia", "design": {"dopant": "Al", "codopant": "Ca", "share": 50, "cations": 4}, "added_cations_1e14_per_cm2": {"Al": 1.81, "Ca": 1.81}, "method": "Learned potentials made this structure. NEP89 quenched the two films, and PET-MAD relaxed them, and then, with every mass set to 25 u, melted the middle of the stack at 5000 K, held it at 3200 K for 4.5 ps, cooled it to 1400 K in 9 ps and then to 100 K, and relaxed it. r²SCAN at 500 eV (PAW, Γ point, dipole correction) then relaxed it for up to 12 steps, towards 0.12 eV/Å. Atoms tagged 0 stayed where the potentials put them, and those tagged 2 moved as one body. The undoped stacks' and crystalline oxides' values were calculated beforehand in the DFT code, with the same PAW files. A threshold shift is the vacuum step of a blank, which is the same stack with a layer of HfO₂, less this stack's. The blank's layer has as many cations as this one. What HSE06 adds to the blank is taken from a blank with eight. No cell was tested for whether bonds still join the silica to the hafnia.", "check_against_measurements": "At this dose the method failed its check. With La, Al and Y, mean shifts from the blank were 0.165 V off, where predicting no shift gives 0.166, though the three came out in the measured order. From the stack with no layer, which wasn't the check's zero, they were 0.05 V off. The measured values were interpolated or scaled from other doses, and the other elements and quantities are unchecked at this one. Measured with Al alone, in other stacks: +40 mV for each 10¹⁴/cm² (Suarez-Segovia et al., IEEE Electron Device Letters), and +0.12 V for 0.56 nm of its oxide (Zheng et al., IEEE Transactions on Electron Devices, 2022). No measured shift was compared for Ca.", "limits": "There is no silicon channel, gate metal or fixed charge, and the layer was put at the interface by hand. The potentials have no explicit long-range electrostatics. PET-MAD's energies favour large dipoles more than r²SCAN's do, so it probably exaggerates differences between layers. The slab's free faces can set its gap. The melt's height is fixed by an assumed volume for each oxide, which the added thickness mostly repeats.", "note": "This is one small glass. Its step scatters from glass to glass by 0.6 to 1.2 V, depending on the layer, so only the mean of many is a prediction. A state's shares are as the DFT code divides it among the atoms, and another division would give other shares.", "zero_of_the_shifts": "The blank only adds HfO₂ to HfO₂, which should shift nothing, yet its vacuum step lies 0.21 ± 0.05 V from that of the stack with no layer, for an unknown cause. So the zero of these shifts is unsure by about that much, and those from the blank were mostly more negative than the measured ones.", "threshold_shift_of_all_cells_V": {"mean": -0.305, "standard_error": 0.076, "cells": 128, "mean_from_the_stack_with_no_layer": -0.091}, "r2SCAN": {"vacuum_step_hafnia_less_silica_eV": -1.053, "slab_gap_eV": 4.187, "highest_filled_state_shares": {"Si": 0.0, "O": 0.95, "Hf": 0.04, "Al": 0.0, "Ca": 0.0}, "lowest_empty_state_shares": {"Si": 0.03, "O": 0.44, "Hf": 0.51, "Al": 0.01, "Ca": 0.01}, "threshold_shift_V": -0.548, "largest_force_left_eV_per_angstrom": 0.188, "dopants": {"Al": {"effective_coordination_number": 3.96, "oxygen_bond_angstrom": 1.761, "share_of_its_oxygens_on_Si": 0.62, "share_of_its_oxygens_on_Hf": 0.5}, "Ca": {"effective_coordination_number": 4.7, "oxygen_bond_angstrom": 2.342, "share_of_its_oxygens_on_Si": 0.45, "share_of_its_oxygens_on_Hf": 0.64}}, "Si_O_Si_bridges": 38, "oxygens_on_one_Si": 20, "O_O_bonds": 0}, "structure_from_the_learned_potentials": {"cell_angstrom": [10.5, 10.5, 28.0], "elements": "Si Si O O Si O O Si O Si Si Si O O O O Si Si O O O O Si O O O O O Si O Si O O O O O Si O Si O Si O O O O O O O O O Si O Si Si Si Si O Si O O O O O Si Si O O O O O O Si O O O O O O Hf O O O O O Hf O O Hf O Hf O O Hf O O O Hf Hf O Hf Hf O O Hf O O O O Hf Hf O Hf Hf Hf O O O O Hf O O O O O O O Hf O Hf Hf O O Hf O O O O Hf Hf Hf O Hf O O Al Ca O O Ca O Al O O", "tags": "100111101110010111010010101001011010100111000111111010001110000100111010112212212112222221111121121222211212222121211112221111112122212121211122111111111", "positions_angstrom": [[6.515, 7.734, 17.868], [10.06, 7.42, 6.514], [2.42, 7.739, 7.652], [3.581, 8.052, 9.968], [0.469, 2.978, 13.558], [0.716, 3.551, 9.616], [6.567, 3.914, 10.74], [6.4, 3.985, 7.06], [6.771, 0.575, 11.327], [1.141, 0.567, 12.174], [8.183, 3.124, 14.954], [7.18, 6.887, 6.207], [9.618, 8.591, 7.566], [1.46, 9.467, 12.424], [2.889, 2.609, 8.576], [0.666, 9.303, 9.894], [0.016, 4.312, 10.822], [7.824, 3.682, 9.738], [6.654, 5.325, 6.118], [9.425, 5.677, 13.556], [2.307, 5.9, 5.856], [6.117, 7.909, 5.477], [5.12, 3.887, 11.409], [0.992, 3.598, 7.05], [4.056, 4.348, 10.245], [8.722, 7.001, 5.648], [9.823, 7.906, 11.866], [6.251, 1.048, 8.624], [8.091, 9.01, 7.93], [4.791, 5.127, 12.442], [3.432, 8.661, 8.502], [1.94, 0.954, 10.81], [10.057, 0.229, 11.763], [0.709, 1.144, 8.498], [4.829, 2.498, 12.13], [4.889, 4.062, 7.63], [8.228, 6.169, 14.484], [2.571, 5.163, 8.331], [4.986, 8.916, 6.102], [2.601, 10.08, 15.001], [1.551, 0.101, 9.42], [6.817, 6.275, 13.667], [0.806, 8.001, 5.61], [0.138, 6.085, 7.274], [6.625, 2.439, 6.479], [4.929, 10.259, 13.856], [7.134, 2.673, 13.84], [3.106, 0.894, 18.881], [8.242, 2.099, 9.758], [9.0, 4.6, 10.353], [5.292, 5.866, 13.836], [2.778, 10.134, 8.495], [0.086, 9.192, 11.416], [1.266, 2.675, 8.385], [3.678, 4.028, 8.696], [6.469, 0.862, 6.999], [0.804, 5.631, 11.345], [4.039, 0.338, 15.083], [7.929, 4.726, 15.369], [7.447, 4.266, 8.259], [7.717, 10.283, 6.943], [4.834, 8.659, 7.708], [3.55, 8.438, 5.415], [7.338, 0.708, 9.815], [1.484, 5.181, 7.105], [7.299, 7.582, 7.693], [0.007, 3.278, 12.071], [8.001, 9.75, 9.405], [1.602, 3.912, 14.217], [5.354, 0.035, 6.074], [4.131, 1.938, 14.79], [2.321, 7.546, 6.037], [2.634, 5.293, 16.468], [10.187, 4.331, 18.926], [3.62, 4.353, 22.534], [6.065, 7.848, 22.581], [7.757, 2.569, 16.464], [6.384, 6.096, 20.769], [7.501, 0.848, 21.049], [7.348, 0.208, 15.15], [3.664, 6.092, 20.573], [2.407, 4.399, 18.887], [5.046, 4.808, 15.072], [8.918, 9.595, 20.572], [7.502, 4.347, 21.055], [8.872, 7.848, 22.53], [3.618, 0.848, 22.524], [2.253, 7.845, 21.051], [6.06, 0.843, 22.574], [0.909, 4.331, 17.324], [10.349, 1.01, 18.978], [6.901, 6.347, 17.102], [10.158, 9.559, 18.581], [8.456, 7.627, 15.117], [8.866, 0.85, 22.526], [6.826, 9.069, 16.986], [6.489, 4.335, 17.141], [10.166, 6.095, 22.158], [3.218, 7.812, 16.61], [2.253, 4.347, 21.055], [4.918, 9.593, 22.153], [6.383, 2.598, 20.767], [1.138, 9.596, 20.771], [9.163, 2.479, 18.501], [4.315, 7.151, 13.877], [6.064, 4.343, 22.585], [4.998, 7.788, 18.4], [8.912, 2.601, 20.573], [4.915, 6.094, 22.161], [2.25, 0.848, 21.054], [3.663, 2.604, 20.575], [9.15, 6.118, 18.451], [7.505, 7.845, 21.055], [3.278, 3.742, 15.264], [1.134, 6.095, 20.764], [10.31, 7.612, 18.796], [5.415, 2.454, 17.383], [7.688, 7.725, 18.975], [3.722, 2.754, 18.473], [8.87, 4.353, 22.531], [3.666, 9.593, 20.569], [1.133, 2.596, 20.764], [1.459, 9.754, 17.666], [4.591, 0.008, 16.619], [2.471, 7.772, 19.025], [10.158, 5.723, 16.769], [3.308, 9.434, 18.215], [7.646, 4.246, 18.734], [10.165, 9.595, 22.16], [3.475, 6.268, 18.146], [0.815, 7.843, 22.581], [0.809, 0.848, 22.582], [4.915, 2.596, 22.16], [2.535, 2.703, 16.799], [0.813, 4.344, 22.581], [4.838, 4.74, 18.159], [3.622, 7.846, 22.523], [2.772, 8.037, 14.725], [10.164, 2.596, 22.158], [6.583, 0.777, 16.966], [10.4, 2.695, 16.914], [6.048, 1.207, 13.035], [6.389, 9.594, 20.761], [8.912, 6.098, 20.572], [8.145, 9.21, 15.746], [0.826, 0.798, 16.169], [1.219, 1.501, 13.489], [9.673, 2.743, 14.482], [3.038, 6.494, 11.231], [7.569, 1.01, 18.697], [0.111, 6.589, 12.714], [1.487, 7.038, 13.685], [9.458, 9.863, 16.715]]}, "structure_after_r2SCAN": {"cell_angstrom": [10.5, 10.5, 28.0], "elements": "Si Si O O Si O O Si O Si Si Si O O O O Si Si O O O O Si O O O O O Si O Si O O O O O Si O Si O Si O O O O O O O O O Si O Si Si Si Si O Si O O O O O Si Si O O O O O O Si O O O O O O Hf O O O O O Hf O O Hf O Hf O O Hf O O O Hf Hf O Hf Hf O O Hf O O O O Hf Hf O Hf Hf Hf O O O O Hf O O O O O O O Hf O Hf Hf O O Hf O O O O Hf Hf Hf O Hf O O Al Ca O O Ca O Al O O", "tags": "100111101110010111010010101001011010100111000111111010001110000100111010112212212112222221111121121222211212222121211112221111112122212121211122111111111", "positions_angstrom": [[6.362, 7.773, 17.512], [10.06, 7.42, 6.514], [2.42, 7.739, 7.652], [3.579, 8.062, 9.967], [0.37, 3.032, 13.43], [0.677, 3.576, 9.553], [6.527, 3.949, 10.756], [6.4, 3.985, 7.06], [6.741, 0.476, 11.329], [1.218, 0.637, 12.178], [8.056, 3.1, 14.684], [7.18, 6.887, 6.207], [9.618, 8.591, 7.566], [1.61, 9.546, 12.488], [2.889, 2.609, 8.576], [0.709, 9.322, 9.949], [-0.026, 4.348, 10.738], [7.78, 3.696, 9.757], [6.654, 5.325, 6.118], [9.535, 5.65, 13.453], [2.307, 5.9, 5.856], [6.117, 7.909, 5.477], [5.069, 3.771, 11.381], [0.992, 3.598, 7.05], [4.045, 4.35, 10.23], [8.722, 7.001, 5.648], [9.941, 7.929, 11.954], [6.251, 1.048, 8.624], [8.091, 9.01, 7.93], [4.633, 4.907, 12.506], [3.432, 8.661, 8.502], [1.971, 0.988, 10.787], [10.143, 0.218, 11.856], [0.709, 1.144, 8.498], [4.751, 2.316, 11.904], [4.889, 4.062, 7.63], [8.226, 6.116, 14.237], [2.571, 5.163, 8.331], [4.986, 8.916, 6.102], [2.36, 10.336, 15.087], [1.565, 0.117, 9.42], [6.866, 6.064, 13.32], [0.806, 8.001, 5.61], [0.138, 6.085, 7.274], [6.625, 2.439, 6.479], [4.459, 10.124, 13.744], [6.956, 2.687, 13.606], [2.768, 0.961, 18.499], [8.191, 2.107, 9.816], [8.957, 4.653, 10.308], [5.326, 5.845, 13.682], [2.778, 10.134, 8.495], [0.192, 9.206, 11.488], [1.266, 2.675, 8.385], [3.678, 4.028, 8.696], [6.469, 0.862, 6.999], [0.821, 5.623, 11.242], [3.826, 0.497, 15.001], [7.894, 4.692, 15.144], [7.447, 4.266, 8.259], [7.717, 10.283, 6.943], [4.834, 8.659, 7.708], [3.55, 8.438, 5.415], [7.316, 0.693, 9.831], [1.484, 5.181, 7.105], [7.299, 7.582, 7.693], [-0.047, 3.261, 11.926], [8.008, 9.753, 9.398], [1.405, 4.075, 14.081], [5.354, 0.035, 6.074], [4.202, 2.02, 14.563], [2.321, 7.546, 6.037], [2.582, 5.379, 16.158], [10.048, 4.445, 18.587], [3.411, 4.41, 22.189], [5.856, 7.904, 22.236], [7.641, 2.512, 16.186], [6.176, 6.152, 20.424], [7.293, 0.904, 20.704], [7.021, 0.19, 14.666], [3.455, 6.149, 20.228], [2.25, 4.441, 18.546], [5.061, 4.897, 15.011], [8.71, 9.652, 20.227], [7.293, 4.403, 20.71], [8.664, 7.905, 22.185], [3.41, 0.905, 22.179], [2.044, 7.901, 20.706], [5.851, 0.9, 22.229], [0.772, 4.488, 16.972], [10.168, 1.073, 18.505], [6.869, 6.356, 16.862], [9.724, 9.602, 18.265], [8.298, 7.636, 14.766], [8.658, 0.906, 22.181], [6.563, 9.054, 16.532], [6.315, 4.339, 16.863], [9.958, 6.152, 21.813], [3.135, 8.006, 16.172], [2.045, 4.404, 20.71], [4.709, 9.65, 21.808], [6.175, 2.654, 20.422], [0.93, 9.653, 20.426], [9.025, 2.613, 18.17], [4.487, 7.206, 13.648], [5.855, 4.399, 22.24], [4.864, 7.752, 18.065], [8.703, 2.658, 20.228], [4.707, 6.151, 21.816], [2.041, 0.904, 20.708], [3.454, 2.66, 20.23], [8.958, 6.205, 18.112], [7.296, 7.902, 20.71], [3.194, 3.878, 14.961], [0.925, 6.152, 20.419], [10.099, 7.694, 18.519], [5.332, 2.461, 17.204], [7.538, 7.932, 18.616], [3.55, 2.777, 18.158], [8.662, 4.41, 22.186], [3.457, 9.65, 20.224], [0.924, 2.653, 20.419], [1.068, 9.684, 17.411], [4.478, 0.132, 16.468], [2.294, 7.782, 18.654], [10.02, 5.883, 16.45], [2.943, 9.475, 17.768], [7.511, 4.276, 18.437], [9.957, 9.652, 21.815], [3.375, 6.319, 17.858], [0.606, 7.9, 22.236], [0.6, 0.904, 22.237], [4.706, 2.653, 21.815], [2.443, 2.8, 16.421], [0.605, 4.4, 22.236], [4.706, 4.756, 17.902], [3.414, 7.903, 22.178], [2.947, 8.378, 14.253], [9.955, 2.653, 21.813], [6.475, 0.787, 16.716], [10.238, 2.892, 16.571], [5.909, 1.059, 13.007], [6.18, 9.651, 20.416], [8.704, 6.154, 20.227], [7.875, 9.223, 15.308], [0.593, 0.903, 16.101], [1.288, 1.652, 13.414], [9.522, 2.637, 14.213], [3.055, 6.445, 11.206], [7.416, 0.981, 18.433], [0.264, 6.558, 12.665], [1.796, 7.052, 13.349], [9.033, 9.998, 16.383]]}, "run_times": ["melt and quench of 2 cells with the learned potential PET-MAD, 64 runs (153 atoms): 3,004 to 7,152 s each on 4 vCPUs (AMD EPYC).", "r²SCAN relaxation, 128 runs (153 atoms): 80 to 699 s each on 16 vCPUs (AMD EPYC, Intel Xeon).", "HSE06 single point, 4 runs (153 atoms): 375 to 753 s each on 16 vCPUs (AMD EPYC, Intel Xeon)."]}